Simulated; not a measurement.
{"material": "amorphous SiO₂/largely crystalline HfO₂ with an oxide layer of 75% C and 25% Al", "family": "dipole layers between amorphous silica and largely crystalline hafnia", "design": {"dopant": "C", "codopant": "Al", "share": 25}, "added_cations_1e14_per_cm2": {"Al": 1.81, "C": 5.44}, "method": "Learned potentials made this structure. NEP89 quenched the two films, and PET-MAD relaxed them, and then, with every mass set to 25 u, melted the middle of the stack at 5000 K, held it at 3200 K for 4.5 ps, cooled it to 1400 K in 9 ps and then to 100 K, and relaxed it. r²SCAN at 500 eV (PAW, Γ point, dipole correction) then relaxed it for up to 12 steps, towards 0.12 eV/Å. Atoms tagged 0 stayed where the potentials put them, and those tagged 2 moved as one body. The undoped stacks' and crystalline oxides' values were calculated beforehand in the DFT code, with the same PAW files. A threshold shift is the vacuum step of a blank, which is the same stack with a layer of HfO₂, less this stack's. In trials with C alone, no chain of bonds joined the silica to the hafnia in 12 of 16 cells. The shift of such a cell is that of two separate faces with the oxide between them, and not of a bonded gate stack. About half of the carbon was free CO₂.", "check_against_measurements": "This method missed its check: for six elements, differences between mean shifts were 0.32 V off, where 0.25 was allowed and predicting no change gives 0.44. That supports a large change's direction, and not its size. The other quantities are unchecked. Measured with Al alone, in other stacks: +40 mV for each 10¹⁴/cm² (Suarez-Segovia et al., IEEE Electron Device Letters), and +0.12 V for 0.56 nm of its oxide (Zheng et al., IEEE Transactions on Electron Devices, 2022). No measured shift was compared for C.", "limits": "There is no silicon channel, gate metal or fixed charge, and the layer was put at the interface by hand. The potentials have no explicit long-range electrostatics. PET-MAD's energies favour large dipoles more than r²SCAN's do, so it probably exaggerates differences between layers. The slab's free faces can set its gap. The melt's height is fixed by an assumed volume for each oxide, which the added thickness mostly repeats.", "note": "This is one small glass. Its step scatters from glass to glass by 0.6 to 1.2 V, depending on the layer, so only the mean of many is a prediction. A state's shares are as the DFT code divides it among the atoms, and another division would give other shares.", "zero_of_the_shifts": "The blank only adds HfO₂ to HfO₂, which should shift nothing, yet its vacuum step lies 0.26 ± 0.05 V from that of the stack with no layer, for an unknown cause. So the zero of these shifts is unsure by about that much, and those from the blank were mostly more negative than the measured ones.", "threshold_shift_of_all_cells_V": {"mean": -0.354, "standard_error": 0.119, "cells": 121, "mean_from_the_stack_with_no_layer": -0.088}, "r2SCAN": {"vacuum_step_hafnia_less_silica_eV": -2.175, "slab_gap_eV": 3.76, "highest_filled_state_shares": {"O": 0.96, "Si": 0.04, "Hf": 0.0, "C": 0.0, "Al": 0.0}, "lowest_empty_state_shares": {"O": 0.39, "Si": 0.0, "Hf": 0.61, "C": 0.0, "Al": 0.0}, "threshold_shift_V": 0.549, "largest_force_left_eV_per_angstrom": 0.82, "dopants": {"Al": {"effective_coordination_number": 3.92, "oxygen_bond_angstrom": 1.788, "share_of_its_oxygens_on_Si": 0.0, "share_of_its_oxygens_on_Hf": 0.71}, "C": {"effective_coordination_number": 2.31, "oxygen_bond_angstrom": 1.203, "share_of_its_oxygens_on_Si": 0.14, "share_of_its_oxygens_on_Hf": 0.21}}, "Si_O_Si_bridges": 47, "oxygens_on_one_Si": 3, "O_O_bonds": 0}, "structure_from_the_learned_potentials": {"cell_angstrom": [10.5, 10.5, 30.0], "elements": "O Si O O O O O O O O O O O Si Si Si O O Si Si O O O O Si Si O Si Si O Si O Si O O O O Si O Si Si O O O Si O O O O O Si O O O O O O O Si O Si O Si O O Si Si Si Si O O O O Hf O O O Hf O O O Hf O O Hf O O Hf Hf O O Hf O O O O Hf O O O O Hf Hf O Hf O Hf Hf O Hf O O O Hf O O Hf O O Hf O O O Hf Hf O Hf O O O O Hf Hf O O Hf O O O O O Hf O O C C O O O O Al C O O C O O O C O O O Al C O O O", "tags": "10011000111011110011001000001110011011000111110101101001111000011100110012112122211122112221111112212122222121121222112122112111221221122111222111111111111111111111111", "positions_angstrom": [[7.607, 8.98, 12.159], [8.002, 7.991, 6.158], [7.133, 3.147, 7.529], [7.916, 6.593, 9.617], [1.281, 5.807, 10.772], [8.863, 3.274, 5.621], [6.727, 7.056, 5.771], [1.797, 2.548, 8.608], [9.769, 7.208, 12.041], [5.424, 5.777, 13.718], [3.825, 5.911, 11.289], [3.029, 1.208, 6.694], [10.175, 9.821, 12.23], [6.302, 9.97, 11.9], [9.841, 3.204, 11.884], [2.278, 7.184, 14.438], [7.755, 9.486, 5.496], [6.931, 1.698, 5.272], [4.748, 4.51, 11.092], [3.332, 9.389, 12.309], [6.109, 5.636, 7.904], [7.339, 0.576, 7.632], [10.344, 3.304, 10.347], [2.779, 5.827, 8.51], [5.842, 5.8, 6.317], [6.678, 1.872, 8.399], [9.803, 2.257, 8.077], [6.895, 0.259, 6.074], [4.672, 9.02, 9.637], [1.316, 6.361, 13.442], [0.412, 6.028, 12.155], [10.271, 7.116, 8.289], [10.006, 3.238, 6.758], [2.214, 0.118, 12.207], [5.489, 3.252, 11.863], [5.298, 10.439, 6.076], [6.065, 5.125, 10.391], [6.851, 2.402, 11.523], [10.113, 4.796, 7.204], [2.876, 5.554, 6.91], [8.895, 7.682, 8.948], [7.035, 2.116, 9.934], [8.238, 3.057, 12.033], [5.857, 9.909, 10.329], [9.16, 8.685, 11.664], [0.149, 1.906, 12.514], [8.03, 8.326, 7.743], [3.512, 3.924, 10.142], [1.516, 6.285, 6.325], [4.902, 9.688, 12.723], [0.677, 0.524, 11.783], [4.183, 9.732, 8.242], [6.747, 0.971, 12.273], [0.881, 2.665, 6.109], [4.234, 6.1, 6.186], [9.222, 8.801, 10.051], [2.773, 8.455, 13.526], [3.46, 8.866, 10.746], [2.735, 5.408, 10.115], [3.01, 3.944, 6.716], [10.464, 6.344, 6.865], [6.355, 4.455, 5.502], [4.367, 0.51, 7.279], [10.202, 4.623, 12.556], [0.55, 0.813, 10.17], [6.346, 6.293, 9.339], [2.219, 2.569, 7.028], [7.271, 3.165, 5.916], [0.376, 2.189, 9.306], [5.354, 7.576, 9.385], [9.401, 7.14, 5.859], [5.075, 1.674, 8.182], [3.024, 10.384, 18.652], [9.211, 10.12, 24.3], [2.158, 7.47, 18.988], [4.028, 2.053, 21.071], [5.711, 8.657, 22.907], [9.272, 5.913, 20.585], [2.211, 0.88, 22.72], [2.212, 3.405, 22.908], [7.462, 0.914, 24.676], [7.731, 8.374, 19.227], [1.149, 5.13, 18.214], [2.184, 2.401, 19.09], [7.46, 7.538, 23.196], [3.96, 6.164, 24.668], [7.467, 7.22, 20.905], [4.071, 3.1, 19.328], [2.212, 10.122, 24.301], [3.962, 8.972, 24.728], [9.209, 0.874, 22.717], [5.797, 0.386, 20.702], [7.357, 1.968, 20.991], [0.527, 4.728, 20.759], [3.568, 6.285, 14.889], [9.496, 7.218, 18.943], [7.607, 3.266, 19.392], [3.962, 0.914, 24.671], [2.212, 8.655, 22.909], [5.436, 1.163, 16.487], [5.712, 6.131, 22.715], [2.065, 6.124, 20.625], [3.961, 2.289, 23.201], [9.211, 3.4, 22.912], [5.711, 4.874, 24.297], [7.458, 3.724, 24.726], [3.96, 7.541, 23.198], [0.395, 3.401, 19.264], [7.46, 8.972, 24.723], [0.717, 6.942, 17.682], [5.835, 9.135, 19.745], [0.463, 3.721, 24.726], [0.43, 2.625, 16.909], [5.712, 10.123, 24.3], [9.213, 8.651, 22.908], [0.459, 6.162, 24.676], [9.53, 0.721, 20.644], [4.589, 3.05, 17.262], [9.215, 6.124, 22.716], [3.904, 8.572, 19.424], [2.206, 6.129, 22.718], [3.962, 3.724, 24.726], [3.633, 4.798, 20.341], [2.276, 0.729, 20.481], [0.461, 7.535, 23.202], [4.58, 8.957, 17.375], [5.655, 5.783, 20.519], [7.29, 8.244, 17.36], [0.462, 8.971, 24.728], [7.461, 6.165, 24.668], [5.253, 1.243, 19.016], [2.211, 4.873, 24.3], [7.46, 2.287, 23.202], [0.416, 7.21, 21.165], [3.921, 7.222, 21.05], [0.462, 2.286, 23.2], [5.711, 3.406, 22.906], [7.981, 10.128, 20.084], [5.795, 4.141, 19.323], [9.349, 2.004, 19.108], [5.714, 0.88, 22.719], [9.211, 4.872, 24.3], [0.459, 0.912, 24.672], [0.614, 10.142, 20.322], [4.913, 6.21, 14.717], [10.234, 9.905, 16.346], [1.498, 7.432, 15.86], [3.851, 9.967, 20.966], [7.531, 4.76, 20.859], [9.472, 6.219, 16.208], [5.697, 7.608, 17.172], [5.651, 2.341, 17.026], [0.549, 2.137, 21.072], [5.577, 6.585, 15.785], [3.13, 2.604, 13.627], [9.13, 4.512, 18.968], [1.244, 3.897, 15.156], [2.825, 3.386, 12.828], [8.762, 5.441, 15.703], [10.339, 9.251, 17.308], [5.377, 6.852, 18.808], [10.122, 0.055, 15.408], [4.504, 0.198, 17.671], [0.855, 3.262, 16.028], [3.405, 1.831, 14.444], [6.826, 2.698, 17.36], [8.089, 4.658, 15.207]]}, "structure_after_r2SCAN": {"cell_angstrom": [10.5, 10.5, 30.0], "elements": "O Si O O O O O O O O O O O Si Si Si O O Si Si O O O O Si Si O Si Si O Si O Si O O O O Si O Si Si O O O Si O O O O O Si O O O O O O O Si O Si O Si O O Si Si Si Si O O O O Hf O O O Hf O O O Hf O O Hf O O Hf Hf O O Hf O O O O Hf O O O O Hf Hf O Hf O Hf Hf O Hf O O O Hf O O Hf O O Hf O O O Hf Hf O Hf O O O O Hf Hf O O Hf O O O O O Hf O O C C O O O O Al C O O C O O O C O O O Al C O O O", "tags": "10011000111011110011001000001110011011000111110101101001111000011100110012112122211122112221111112212122222121121222112122112111221221122111222111111111111111111111111", "positions_angstrom": [[7.615, 9.027, 12.152], [8.002, 7.991, 6.158], [7.133, 3.147, 7.529], [7.932, 6.578, 9.61], [1.205, 5.834, 10.64], [8.863, 3.274, 5.621], [6.727, 7.056, 5.771], [1.797, 2.548, 8.608], [9.712, 7.216, 12.007], [5.252, 5.359, 13.077], [3.754, 6.166, 11.251], [3.029, 1.208, 6.694], [10.207, 9.822, 12.202], [6.36, 10.068, 11.848], [9.84, 3.243, 11.848], [2.418, 7.236, 14.082], [7.755, 9.486, 5.496], [6.931, 1.698, 5.272], [4.74, 4.717, 11.352], [3.385, 9.55, 12.168], [6.109, 5.636, 7.904], [7.339, 0.576, 7.632], [10.365, 3.337, 10.326], [2.779, 5.827, 8.51], [5.842, 5.8, 6.317], [6.678, 1.872, 8.399], [9.803, 2.257, 8.077], [6.895, 0.259, 6.074], [4.752, 9.061, 9.596], [1.391, 6.435, 13.185], [0.372, 6.057, 12.018], [10.271, 7.116, 8.289], [10.006, 3.238, 6.758], [2.218, 0.221, 12.127], [5.509, 3.284, 11.842], [5.298, 10.439, 6.076], [6.01, 5.253, 10.482], [6.86, 2.483, 11.49], [10.113, 4.796, 7.204], [2.876, 5.554, 6.91], [8.895, 7.682, 8.948], [7.066, 2.15, 9.916], [8.242, 3.168, 11.993], [5.935, 9.962, 10.278], [9.154, 8.715, 11.64], [0.122, 1.935, 12.493], [8.03, 8.326, 7.743], [3.482, 4.032, 10.416], [1.516, 6.285, 6.325], [4.927, 9.872, 12.644], [0.655, 0.564, 11.748], [4.183, 9.732, 8.242], [6.854, 1.04, 12.235], [0.881, 2.665, 6.109], [4.234, 6.1, 6.186], [9.212, 8.824, 10.032], [2.873, 8.56, 13.33], [3.509, 8.983, 10.658], [2.732, 5.489, 10.125], [3.01, 3.944, 6.716], [10.464, 6.344, 6.865], [6.355, 4.455, 5.502], [4.367, 0.51, 7.279], [10.247, 4.648, 12.542], [0.498, 0.828, 10.146], [6.351, 6.304, 9.337], [2.219, 2.569, 7.028], [7.271, 3.165, 5.916], [0.372, 2.208, 9.291], [5.411, 7.623, 9.346], [9.401, 7.14, 5.859], [5.075, 1.674, 8.182], [3.325, 10.309, 17.86], [9.495, 9.985, 23.522], [2.449, 7.493, 18.362], [4.352, 1.939, 20.26], [5.994, 8.521, 22.129], [9.529, 5.78, 19.853], [2.495, 0.744, 21.942], [2.496, 3.27, 22.131], [7.745, 0.778, 23.898], [7.854, 8.187, 18.398], [1.486, 5.2, 17.834], [2.459, 2.344, 18.296], [7.744, 7.403, 22.419], [4.243, 6.029, 23.89], [7.697, 7.079, 20.174], [4.365, 3.016, 18.491], [2.495, 9.986, 23.524], [4.246, 8.837, 23.95], [9.493, 0.739, 21.94], [5.994, 0.381, 19.92], [7.623, 1.797, 20.185], [0.75, 4.568, 20.172], [3.724, 6.288, 14.434], [9.629, 7.097, 18.234], [7.898, 3.144, 18.603], [4.245, 0.779, 23.894], [2.495, 8.519, 22.132], [5.761, 1.08, 15.689], [5.996, 5.995, 21.937], [2.347, 5.968, 19.833], [4.245, 2.154, 22.423], [9.495, 3.264, 22.134], [5.995, 4.738, 23.519], [7.742, 3.589, 23.949], [4.243, 7.405, 22.421], [0.673, 3.293, 18.636], [7.744, 8.837, 23.946], [0.913, 6.99, 17.214], [6.1, 9.147, 18.979], [0.746, 3.586, 23.949], [0.542, 2.904, 16.263], [5.996, 9.988, 23.522], [9.496, 8.516, 22.131], [0.742, 6.027, 23.899], [9.794, 0.545, 19.865], [4.936, 3.0, 16.428], [9.498, 5.988, 21.938], [4.202, 8.509, 18.669], [2.489, 5.993, 21.94], [4.245, 3.588, 23.949], [3.949, 4.684, 19.565], [2.536, 0.626, 19.682], [0.744, 7.399, 22.424], [4.874, 8.851, 16.584], [5.966, 5.673, 19.756], [7.598, 8.156, 16.472], [0.745, 8.836, 23.95], [7.744, 6.03, 23.89], [5.508, 1.186, 18.183], [2.494, 4.737, 23.522], [7.744, 2.151, 22.424], [0.69, 7.076, 20.359], [4.261, 7.101, 20.253], [0.745, 2.151, 22.423], [5.995, 3.271, 22.128], [8.406, 9.89, 19.177], [6.093, 4.051, 18.535], [9.642, 1.893, 18.392], [5.997, 0.745, 21.942], [9.495, 4.736, 23.523], [0.743, 0.776, 23.894], [0.917, 10.016, 19.539], [4.972, 6.052, 14.057], [10.537, 9.987, 15.914], [1.73, 7.519, 15.506], [4.077, 9.86, 20.206], [7.812, 4.591, 20.114], [9.866, 6.042, 15.581], [6.007, 7.534, 16.296], [5.984, 2.261, 16.216], [0.862, 1.977, 20.309], [5.876, 6.522, 14.849], [3.044, 2.076, 13.841], [9.427, 4.393, 18.23], [1.786, 4.312, 14.89], [3.017, 2.856, 12.984], [9.0, 5.355, 15.181], [10.586, 9.286, 16.854], [5.879, 6.806, 18.001], [10.475, 0.184, 15.003], [4.781, 0.11, 16.84], [1.176, 3.615, 15.575], [3.02, 1.321, 14.736], [7.157, 2.598, 16.571], [8.168, 4.664, 14.782]]}, "run_times": ["melt and quench of 2 cells with the learned potential PET-MAD, 64 runs (167 atoms): 2,160 to 5,905 s each on 4 vCPUs (AMD EPYC, Intel Xeon).", "r²SCAN relaxation, 125 runs (167 atoms): 148 to 845 s each on 16 vCPUs (AMD EPYC, Intel Xeon).", "HSE06 single point, 4 runs (167 atoms): 375 to 515 s each on 16 vCPUs (AMD EPYC)."]}